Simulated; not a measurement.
{"formula": "C8H16N2O6S", "space_group": "C2/c", "property": "effective masses", "method": {"name": "r²SCAN+rVV10 without spin–orbit coupling or phonons, as the bare bands' conductivity masses, averaged over each edge's carriers at 300 K", "program": "The DFT code and BoltzTraP2 26.3.1"}, "notes": ["A carrier's mass is the harmonic mean over directions.", "The distance to the next band is the least at one k-point, among the states within 0.1 eV of the edge.", "A density-of-states mass gives the effective density of states at 300 K, and can lie under the conductivity mass where a band isn't parabolic.", "Values are capped at 50 mₑ. A heavier mass is only rough, and the interpolation's noise can make it far too light.", "Coordinates of k are in the reciprocal axes of the conventional cell.", "The remaining notes are on the crystal's structure and ground state.", "In a crystal of molecules, the gap in r²SCAN+rVV10 was typically 35 to 45% narrower than by G₀W₀ in our tests."], "structure": {"cell": {"a": 11.13, "b": 11.698, "c": 10.062, "beta": 121.01}, "sites": [["C", "8f", 0.0428, 0.0013, 0.3313], ["C", "8f", 0.0422, 0.4827, 0.9635], ["C", "8f", 0.0741, 0.11, 0.3929], ["C", "8f", 0.1518, 0.146, 0.5575], ["H", "8f", 0.0266, 0.4729, 0.6615], ["H", "8f", 0.0368, 0.3105, 0.0055], ["H", "8f", 0.0777, 0.0753, 0.9018], ["H", "8f", 0.122, 0.4535, 0.4856], ["H", "8f", 0.1676, 0.3477, 0.9753], ["H", "8f", 0.1797, 0.3795, 0.1485], ["H", "8f", 0.2114, 0.3072, 0.7654], ["H", "8f", 0.2357, 0.0748, 0.1459], ["O", "8f", 0.1331, 0.2478, 0.5858], ["O", "8f", 0.231, 0.0747, 0.6591], ["O", "8f", 0.2487, 0.3445, 0.8673], ["N", "8f", 0.1122, 0.3721, 0.0285], ["S", "4e", 0, 0.2119, 0.25]], "relaxed_in": "r²SCAN+rVV10", "starting_structure": "a measured one from the Crystallography Open Database"}, "values": {"electron_mass_mₑ": 22, "electron_masses_by_direction_mₑ": {"at 3° from c": 8.2, "along b": "over 50", "at 3° from the normal to the bc plane": "over 50"}, "electron_density_of_states_mass_mₑ": 15, "effective_density_of_conduction_states_at_300_K_per_cm3": 1.5e+21, "conduction_bottom_at": "zone-boundary point k = (0, 1, 0)", "distance_to_the_next_conduction_band_eV": 0.0, "hole_mass_mₑ": 8.5, "hole_masses_by_direction_mₑ": {"along c": 5.3, "along b": 10, "normal to the bc plane": 14}, "hole_density_of_states_mass_mₑ": 7.6, "effective_density_of_valence_states_at_300_K_per_cm3": 5.3e+20, "valence_top_at": "zone-boundary point k = (0, 1, 0)", "distance_to_the_next_valence_band_eV": 0.0}, "ground_state": {"method": "r²SCAN+rVV10", "program": "dft", "energy_above_hull_meV_per_atom": 104, "magnetic_order": "none"}, "notes_on_the_results": {"notes": ["Electrons, whose edge lies at the zone-boundary point k = (0, 1, 0): 8.22 mₑ at 3° from c, 94 along b and 140 at 3° from the normal to the bc plane, with a harmonic mean of 21.5. Their density-of-states mass, with all bands and valleys, is 15.1 mₑ. At the edge's own wavevector, the next band lies 0.10 eV higher. Among the states within 0.1 eV of the edge, that vertical distance falls to zero."], "on_the_method": {"known_error": "We have no test on crystals of molecules or on bands as narrow as its electrons' and holes', whose masses depend strongly on the functional, and whose real carriers often hop as small polarons."}}, "run_times": {"this_property": ["r²SCAN+rVV10 single point with band energies, 5 runs (66 atoms, 16 k-points): from 23 s (bands at 107 k-points) to 51 s (bands at 320 k-points) on 16 vCPUs (Intel Xeon), summing to 2.9 min.", "BoltzTraP2, band interpolation and Boltzmann transport (66 atoms, 6 bands, 328 irreducible k-points): 3 s on 4 vCPUs (Intel Xeon).", "Together these used 46 vCPU-minutes."]}}